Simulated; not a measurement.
{"formula": "SrPdPt", "space_group": "Imma", "property": "surface energy and work function", "of": {"face": "(0 0 1)", "termination": "half a plane of Pd, with Sr at 0.97 Å beneath it as cut"}, "method": {"name": "r²SCAN on a slab", "program": "dft", "known_error": "In our r²SCAN tests, work functions were 0.2 eV too low on average and up to 0.7 (37 faces of 16 crystals), and five elements' mean surface energies within 21% of measurement; compounds' are untested."}, "notes": ["The surface stress is rough: in our test on one face of a metal, it went from 0.8 to 1.9 N/m with the mesh and the thickness.", "The cut leaves half of one plane on each side, and a face that ends in a whole plane can have very different values.", "The cut breaks 19.6 Sr–Pd (3.23 to 3.27 Å), 13.1 Pd–Pt (2.77 Å), 13.1 Sr–Pt (3.24 Å) and 6.5 Sr–Sr (3.39 Å) bonds per nm², for the two new faces together.", "The slab is bare and stoichiometric. A learned potential (PET-OMat) chose its cut and starting positions, from which r²SCAN relaxed it. A reconstruction may have been missed, and no other thickness was tried.", "The values leave out spin–orbit coupling."], "values": {"surface_energy_J_per_m2": 1.16, "work_function_eV": 3.1, "tensile_surface_stress_averaged_over_directions_N_per_m": 1.7, "outer_atoms_move_out_from_slab_middle_A": {"Pd": -0.21}}, "structure": {"cell": {"a": 5.504, "b": 5.566, "c": 7.85}, "sites": [["Sr", "4e", 0, 0.25, 0.6232], ["Pd", "4a", 0, 0, 0], ["Pt", "4c", 0.25, 0.25, 0.25]], "relaxed_in": "r²SCAN", "starting_structure": "a calculated one from the Open Quantum Materials Database", "slab": {"atoms": 48, "thickness_A": 15.7, "surface_cell": {"a": 5.57, "b": 11.01, "gamma": 90.0}}}, "ground_state": {"method": "r²SCAN", "program": "dft", "energy_above_hull_meV_per_atom": 0, "magnetic_order": "none"}, "notes_on_the_results": {"notes": ["Another cut of this face gives 1.22 J/m², as the mean of its two sides.", "Another cut of this face gives 1.13 J/m², as the mean of its two sides."]}, "run_times": {"this_property": ["The learned potential PET-OMat, first guess at the structure, which DFT may not use (6 atoms): 8 s on 4 vCPUs (AMD EPYC).", "The learned potential PET-OMat, screening and relaxations of candidate slabs, 3 runs (at most 112 atoms): from 43 s (1 face) to 2.2 min (12 faces) on 16 vCPUs, summing to 3.7 min.", "r²SCAN relaxation in a fixed cell, 7 runs (cell with vacuum): from 21 s (18 atoms, 49 k-points, 5 steps) to 1.9 min (36 atoms, 28 k-points, 5 steps) on 16 vCPUs, summing to 7.1 min.", "r²SCAN single point, 12 runs: from 23 s (18 atoms, 100 k-points, cell with vacuum) to 2.7 min (36 atoms, 60 k-points, cell with vacuum) on 16 vCPUs, summing to 14 min.", "r²SCAN single point, 2 runs (6 atoms, 1,500 k-points): 23 s to 2.0 min each on 4 vCPUs.", "Together these used 6.7 vCPU-hours.", "These runs were for 7 cuts of its faces together."]}}